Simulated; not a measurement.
{"material": "amorphous SiO₂/largely crystalline HfO₂ with an oxide layer of P, at 10.9×10¹⁴ cations/cm²", "family": "thinner and thicker dipole layers between amorphous silica and largely crystalline hafnia", "design": {"dopant": "P", "codopant": null, "share": 50, "cations": 12}, "added_cations_1e14_per_cm2": {"P": 10.88}, "method": "Learned potentials made this structure. NEP89 quenched the two films, and PET-MAD relaxed them, and then, with every mass set to 25 u, melted the middle of the stack at 5000 K, held it at 3200 K for 4.5 ps, cooled it to 1400 K in 9 ps and then to 100 K, and relaxed it. r²SCAN at 500 eV (PAW, Γ point, dipole correction) then relaxed it for up to 12 steps, towards 0.12 eV/Å. Atoms tagged 0 stayed where the potentials put them, and those tagged 2 moved as one body. The undoped stacks' and crystalline oxides' values were calculated beforehand in the DFT code, with the same PAW files. A threshold shift is the vacuum step of a blank, which is the same stack with a layer of HfO₂, less this stack's. In trials with P alone, at eight cations a cell, no chain of bonds joined the silica to the hafnia in 3 of 16 cells. The shift of such a cell is that of two separate faces with the oxide between them, and not of a bonded gate stack. The blank's layer has as many cations as this one. What HSE06 adds to the blank is taken from a blank with eight. No cell was tested for whether bonds still join the silica to the hafnia.", "check_against_measurements": "At this dose the method failed its check. With La, Al and Y, mean shifts from the blank were 0.37 V off, where predicting no shift gives 0.29, though the three came out in the measured order. From the stack with no layer, which wasn't the check's zero, they were 0.20 V off. The measured values were interpolated or scaled from other doses, and the other elements and quantities are unchecked at this one. No measured shift was compared for P.", "limits": "There is no silicon channel, gate metal or fixed charge, and the layer was put at the interface by hand. The potentials have no explicit long-range electrostatics. PET-MAD's energies favour large dipoles more than r²SCAN's do, so it probably exaggerates differences between layers. The slab's free faces can set its gap. The melt's height is fixed by an assumed volume for each oxide, which the added thickness mostly repeats.", "note": "This is one small glass. Its step scatters from glass to glass by 0.6 to 1.2 V, depending on the layer, so only the mean of many is a prediction. A state's shares are as the DFT code divides it among the atoms, and another division would give other shares.", "zero_of_the_shifts": "The blank only adds HfO₂ to HfO₂, which should shift nothing, yet its vacuum step lies 0.41 ± 0.05 V from that of the stack with no layer, for an unknown cause. So the zero of these shifts is unsure by about that much, and those from the blank were mostly more negative than the measured ones.", "threshold_shift_of_all_cells_V": {"mean": -1.039, "standard_error": 0.156, "cells": 119, "mean_from_the_stack_with_no_layer": -0.634}, "r2SCAN": {"vacuum_step_hafnia_less_silica_eV": 1.763, "slab_gap_eV": 2.25, "highest_filled_state_shares": {"Si": 0.0, "O": 0.95, "Hf": 0.05, "P": 0.0}, "lowest_empty_state_shares": {"Si": 0.3, "O": 0.7, "Hf": 0.0, "P": 0.01}, "threshold_shift_V": -3.377, "largest_force_left_eV_per_angstrom": 0.118, "dopants": {"P": {"effective_coordination_number": 3.86, "oxygen_bond_angstrom": 1.531, "share_of_its_oxygens_on_Si": 0.22, "share_of_its_oxygens_on_Hf": 0.51}}, "Si_O_Si_bridges": 43, "oxygens_on_one_Si": 10, "O_O_bonds": 0}, "structure_from_the_learned_potentials": {"cell_angstrom": [10.5, 10.5, 32.0], "elements": "Si O Si O O Si Si O Si O O O O Si O Si O O O O Si O Si O O Si Si Si O O O O Si O O Si O O O Si O O O Si O Si O O O O O O O Si Si O O O O O O O Si Si Si O Si O O Si O O Hf Hf Hf Hf Hf O O O Hf Hf O Hf Hf O O O O O O Hf O O O O O O Hf Hf O Hf O O O O O O Hf O O O Hf O Hf O Hf Hf O O O O O Hf O Hf O O O O O Hf Hf O Hf Hf O O O O O O O O P P O O O O P O P O O P O P O O O O O O O O P O O P O P O O P O O O O O O P O P O O", "tags": "111100101001000000000101111000010101001010100010101100110001111111110011222122222111221121121212111112121112121222121121221212121221122121112122111111111111111111111111111111111111111111", "positions_angstrom": [[7.17, 4.741, 8.978], [4.808, 2.622, 11.787], [0.996, 2.268, 10.641], [1.574, 8.377, 13.759], [0.617, 8.298, 5.601], [5.634, 7.336, 8.281], [5.308, 4.127, 11.364], [6.863, 6.361, 8.731], [1.978, 8.635, 15.309], [8.092, 10.269, 7.677], [0.619, 5.64, 5.736], [4.914, 8.211, 9.486], [3.835, 1.949, 5.11], [0.667, 4.243, 6.566], [4.625, 6.351, 7.455], [8.202, 0.136, 6.082], [4.425, 3.103, 7.352], [7.179, 9.641, 5.271], [0.771, 4.534, 8.165], [8.822, 2.155, 8.311], [4.677, 1.736, 8.19], [5.894, 4.173, 9.834], [8.435, 2.931, 6.944], [2.492, 9.53, 9.581], [6.47, 4.59, 12.4], [2.97, 6.325, 11.367], [3.824, 1.51, 11.089], [1.352, 7.004, 6.197], [7.817, 1.752, 5.96], [5.42, 7.312, 5.109], [9.778, 3.491, 6.244], [10.483, 10.062, 10.263], [3.579, 0.453, 5.753], [9.066, 4.145, 12.465], [2.006, 3.444, 6.134], [3.817, 9.032, 10.396], [9.753, 10.49, 5.602], [1.272, 7.04, 7.83], [3.437, 7.878, 11.474], [5.799, 8.831, 5.675], [4.284, 10.426, 11.178], [2.869, 7.014, 5.648], [2.273, 1.801, 11.553], [7.788, 0.97, 8.725], [6.238, 1.427, 8.514], [0.658, 9.84, 6.098], [8.451, 4.264, 9.928], [2.009, 0.063, 5.544], [10.063, 6.383, 9.725], [0.725, 9.852, 7.707], [9.915, 2.036, 11.11], [3.466, 8.931, 15.71], [3.978, 0.544, 7.331], [3.627, 3.347, 5.956], [9.391, 7.228, 10.921], [1.243, 1.474, 9.229], [5.976, 8.555, 7.268], [4.214, 4.76, 5.357], [7.401, 4.099, 7.467], [10.374, 6.457, 14.053], [9.048, 10.062, 12.395], [3.872, 1.921, 9.543], [7.909, 5.233, 12.725], [0.954, 5.944, 8.979], [9.542, 3.639, 10.997], [4.128, 5.222, 11.524], [1.154, 10.344, 9.162], [8.244, 6.49, 11.779], [4.566, 9.791, 5.192], [4.319, 6.324, 5.852], [0.657, 3.908, 10.638], [2.209, 6.052, 9.982], [6.841, 4.338, 25.359], [9.428, 2.585, 26.458], [4.178, 9.587, 26.45], [0.403, 7.346, 19.541], [9.43, 9.584, 26.455], [8.282, 0.838, 26.883], [5.432, 6.086, 24.875], [2.71, 6.087, 25.07], [1.594, 4.338, 25.362], [5.48, 5.544, 19.509], [7.156, 2.287, 21.073], [0.616, 2.456, 22.641], [9.428, 6.084, 26.457], [5.472, 4.341, 26.834], [10.042, 8.091, 21.127], [1.234, 4.374, 23.22], [0.222, 7.84, 26.824], [6.554, 8.031, 23.194], [9.961, 2.188, 18.915], [1.595, 7.838, 25.354], [9.651, 3.566, 21.425], [8.28, 4.338, 26.886], [1.661, 2.766, 21.037], [0.221, 4.333, 26.832], [5.955, 9.892, 17.044], [1.504, 0.709, 23.248], [4.953, 8.194, 17.039], [0.297, 9.583, 22.755], [5.884, 6.86, 18.165], [6.844, 7.833, 25.356], [6.753, 6.177, 20.941], [2.707, 2.59, 25.074], [4.897, 4.18, 17.799], [0.721, 5.656, 20.642], [9.648, 0.413, 17.179], [0.183, 2.58, 24.876], [0.507, 3.739, 19.84], [7.962, 6.084, 25.064], [6.896, 0.597, 23.194], [5.429, 2.596, 24.874], [6.845, 0.838, 25.356], [2.707, 9.588, 25.062], [8.105, 0.457, 21.599], [5.471, 0.839, 26.823], [7.721, 4.411, 21.635], [5.498, 9.737, 22.706], [8.281, 7.831, 26.883], [6.976, 4.212, 23.265], [7.957, 2.589, 25.069], [3.031, 7.841, 26.881], [10.021, 0.876, 21.82], [4.178, 2.589, 26.46], [5.438, 1.542, 19.449], [1.592, 0.837, 25.356], [1.263, 7.815, 23.177], [3.031, 0.836, 26.881], [3.997, 8.756, 18.798], [0.18, 9.589, 24.87], [5.472, 7.838, 26.827], [5.804, 1.204, 17.566], [7.875, 7.752, 21.756], [3.031, 4.341, 26.891], [4.18, 6.088, 26.46], [0.36, 6.072, 22.691], [5.43, 9.583, 24.867], [4.132, 8.946, 21.377], [8.899, 6.035, 22.384], [9.874, 4.727, 18.206], [0.187, 6.083, 24.877], [2.054, 3.079, 18.441], [0.221, 0.833, 26.83], [7.954, 9.585, 25.074], [0.813, 7.112, 13.154], [5.111, 3.899, 16.347], [2.047, 8.31, 20.268], [8.634, 8.55, 10.363], [0.945, 9.85, 15.841], [3.74, 1.476, 17.342], [3.574, 8.192, 20.174], [3.649, 6.401, 16.645], [9.063, 9.968, 10.947], [0.382, 8.954, 18.141], [8.902, 6.887, 18.85], [5.575, 2.214, 20.834], [1.39, 7.324, 16.119], [2.229, 3.709, 15.275], [1.817, 2.378, 16.068], [5.279, 3.729, 20.708], [1.801, 3.655, 13.905], [8.848, 9.353, 22.748], [3.803, 3.839, 15.46], [1.514, 0.659, 17.898], [0.173, 7.683, 11.845], [8.113, 5.716, 16.708], [0.488, 10.145, 17.272], [5.911, 5.017, 15.607], [7.49, 4.731, 18.968], [2.18, 6.22, 16.86], [1.67, 4.863, 16.19], [7.09, 6.066, 15.588], [4.861, 1.331, 21.811], [1.726, 6.193, 18.283], [8.932, 1.214, 18.441], [1.966, 6.176, 12.657], [7.82, 5.726, 14.294], [6.831, 9.437, 21.088], [5.825, 2.604, 16.052], [8.534, 0.202, 19.474], [8.037, 0.424, 10.221], [2.344, 1.956, 17.519], [6.481, 7.42, 15.624], [8.59, 5.51, 18.256], [3.983, 6.698, 20.237], [7.752, 1.828, 17.724]]}, "structure_after_r2SCAN": {"cell_angstrom": [10.5, 10.5, 32.0], "elements": "Si O Si O O Si Si O Si O O O O Si O Si O O O O Si O Si O O Si Si Si O O O O Si O O Si O O O Si O O O Si O Si O O O O O O O Si Si O O O O O O O Si Si Si O Si O O Si O O Hf Hf Hf Hf Hf O O O Hf Hf O Hf Hf O O O O O O Hf O O O O O O Hf Hf O Hf O O O O O O Hf O O O Hf O Hf O Hf Hf O O O O O Hf O Hf O O O O O Hf Hf O Hf Hf O O O O O O O O P P O O O O P O P O O P O P O O O O O O O O P O O P O P O O P O O O O O O P O P O O", "tags": "111100101001000000000101111000010101001010100010101100110001111111110011222122222111221121121212111112121112121222121121221212121221122121112122111111111111111111111111111111111111111111", "positions_angstrom": [[7.175, 4.737, 8.983], [4.816, 2.578, 11.768], [0.994, 2.236, 10.638], [1.554, 8.031, 13.952], [0.617, 8.298, 5.601], [5.634, 7.336, 8.281], [5.325, 4.08, 11.351], [6.863, 6.361, 8.731], [1.888, 8.13, 15.556], [8.092, 10.269, 7.677], [0.619, 5.64, 5.736], [4.899, 8.188, 9.487], [3.835, 1.949, 5.11], [0.667, 4.243, 6.566], [4.625, 6.351, 7.455], [8.202, 0.136, 6.082], [4.425, 3.103, 7.352], [7.179, 9.641, 5.271], [0.771, 4.534, 8.165], [8.822, 2.155, 8.311], [4.677, 1.736, 8.19], [5.909, 4.128, 9.814], [8.435, 2.931, 6.944], [2.47, 9.478, 9.595], [6.483, 4.531, 12.369], [2.972, 6.259, 11.355], [3.821, 1.473, 11.088], [1.352, 7.004, 6.197], [7.817, 1.752, 5.96], [5.42, 7.312, 5.109], [9.778, 3.491, 6.244], [10.46, 9.991, 10.237], [3.579, 0.453, 5.753], [9.043, 4.011, 12.452], [2.006, 3.444, 6.134], [3.796, 8.986, 10.415], [9.753, 10.49, 5.602], [1.272, 7.04, 7.83], [3.408, 7.822, 11.48], [5.799, 8.831, 5.675], [4.269, 10.385, 11.172], [2.869, 7.014, 5.648], [2.267, 1.752, 11.535], [7.788, 0.97, 8.725], [6.238, 1.427, 8.514], [0.658, 9.84, 6.098], [8.472, 4.265, 9.907], [2.009, 0.063, 5.544], [10.083, 6.386, 9.771], [0.725, 9.852, 7.707], [9.903, 1.983, 11.048], [3.359, 8.426, 15.994], [3.978, 0.544, 7.331], [3.627, 3.347, 5.956], [9.404, 7.173, 11.018], [1.24, 1.438, 9.226], [5.976, 8.555, 7.268], [4.214, 4.76, 5.357], [7.401, 4.099, 7.467], [10.314, 6.118, 13.946], [9.064, 10.101, 12.393], [3.869, 1.891, 9.54], [7.924, 5.117, 12.801], [0.95, 5.944, 8.985], [9.535, 3.59, 10.98], [4.154, 5.183, 11.47], [1.148, 10.311, 9.172], [8.281, 6.404, 11.879], [4.566, 9.791, 5.192], [4.319, 6.324, 5.852], [0.656, 3.874, 10.642], [2.23, 6.017, 9.951], [6.607, 3.46, 25.632], [9.194, 1.707, 26.73], [3.944, 8.709, 26.723], [0.24, 6.669, 19.796], [9.196, 8.707, 26.728], [8.047, -0.04, 27.156], [5.198, 5.208, 25.147], [2.476, 5.209, 25.343], [1.36, 3.46, 25.634], [5.419, 4.886, 19.658], [7.025, 1.532, 21.317], [0.454, 1.603, 22.903], [9.193, 5.206, 26.73], [5.238, 3.463, 27.107], [9.768, 7.488, 21.253], [1.068, 3.5, 23.491], [-0.012, 6.962, 27.096], [6.345, 7.164, 23.439], [9.791, 1.429, 19.244], [1.36, 6.96, 25.627], [9.486, 2.855, 21.705], [8.046, 3.46, 27.158], [1.432, 1.957, 21.244], [-0.013, 3.455, 27.104], [5.822, 9.319, 17.286], [1.3, -0.155, 23.496], [4.839, 7.616, 17.332], [0.055, 8.759, 23.032], [5.804, 6.28, 18.386], [6.609, 6.955, 25.628], [6.661, 5.436, 21.1], [2.473, 1.712, 25.346], [4.876, 3.59, 17.846], [0.514, 4.955, 20.861], [9.49, -0.292, 17.474], [-0.051, 1.702, 25.148], [0.3, 3.013, 20.126], [7.728, 5.206, 25.336], [6.611, -0.231, 23.438], [5.194, 1.718, 25.147], [6.61, -0.04, 25.628], [2.473, 8.711, 25.335], [7.854, -0.339, 21.87], [5.236, -0.039, 27.095], [7.526, 3.649, 21.895], [5.309, 8.828, 23.021], [8.047, 6.953, 27.156], [6.808, 3.401, 23.514], [7.723, 1.712, 25.342], [2.797, 6.964, 27.154], [9.756, 0.109, 22.142], [3.944, 1.711, 26.733], [5.346, 0.905, 19.609], [1.358, -0.04, 25.629], [0.986, 6.957, 23.408], [2.797, -0.042, 27.154], [3.817, 8.091, 19.05], [-0.054, 8.711, 25.143], [5.238, 6.96, 27.099], [5.682, 0.646, 17.724], [7.723, 6.988, 22.014], [2.796, 3.463, 27.164], [3.945, 5.21, 26.732], [0.167, 5.176, 23.002], [5.196, 8.706, 25.14], [3.966, 8.18, 21.626], [8.73, 5.285, 22.634], [9.748, 3.912, 18.29], [-0.047, 5.205, 25.15], [1.884, 2.522, 18.624], [-0.013, -0.045, 27.102], [7.72, 8.707, 25.346], [0.8, 6.879, 13.196], [5.075, 3.298, 16.396], [1.9, 7.532, 20.546], [8.621, 8.489, 10.464], [0.772, 9.255, 16.076], [3.621, 0.967, 17.519], [3.42, 7.455, 20.405], [3.54, 5.846, 16.864], [9.058, 9.935, 10.956], [0.406, 8.352, 18.416], [8.874, 6.153, 18.895], [5.453, 1.536, 21.021], [1.306, 6.728, 16.179], [2.16, 3.157, 15.404], [1.74, 1.845, 16.207], [5.272, 3.079, 20.861], [1.724, 3.127, 14.03], [8.61, 8.562, 23.051], [3.737, 3.297, 15.548], [1.388, 0.126, 18.045], [0.189, 7.616, 11.941], [8.04, 5.067, 16.776], [0.378, 9.536, 17.538], [5.889, 4.402, 15.615], [7.367, 4.07, 19.018], [2.064, 5.658, 17.014], [1.602, 4.305, 16.307], [7.002, 5.527, 15.729], [4.653, 0.723, 21.963], [1.517, 5.625, 18.394], [8.742, 0.506, 18.718], [1.962, 6.0, 12.61], [7.765, 5.413, 14.395], [6.636, 8.622, 21.347], [5.747, 1.984, 16.11], [8.269, -0.512, 19.71], [8.023, 0.359, 10.197], [2.216, 1.425, 17.689], [6.337, 6.844, 15.847], [8.524, 4.776, 18.343], [3.873, 5.976, 20.391], [7.635, 1.191, 17.945]]}, "run_times": ["melt and quench of 2 cells with the learned potential PET-MAD, 64 runs (186 atoms): 3,452 to 8,199 s each on 4 vCPUs (AMD EPYC, Intel Xeon).", "r²SCAN relaxation, 126 runs (186 atoms): 158 to 898 s each on 16 vCPUs (AMD EPYC, Intel Xeon).", "HSE06 single point, 4 runs (186 atoms): 742 to 1,096 s each on 16 vCPUs (AMD EPYC)."]}